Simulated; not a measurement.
{"formula": "MgNiZn4", "space_group": "Pmma", "property": "Bader charges", "method": {"name": "r²SCAN, with Bader's analysis of the density", "program": "our DFT code", "known_error": "In our tests on over 100 crystals, our DFT code's and VASP's mean charges of an element differed by 0.01 e in the median, and by about 0.3 e at most, in perchlorates, where our DFT code's match a calculation with all the electrons."}, "notes": ["Sites are numbered by element in the order of the structure's list, and are given only where an element's atoms differ by 0.05 e or more.", "A Bader charge is not an oxidation state: in a salt it's usually smaller, and in an alloy it also counts how the atoms share the space.", "Our own script averages the atoms' charges, and gives any maximum of the density on a bond between two like atoms of a non-metal or metalloid to those atoms.", "Electrons between the atoms, as in an electride, count as an atom's unless the density has a maximum there."], "values": {"mean_charges_e": {"Mg": 1.56, "Ni": -0.54, "Zn": -0.25}, "charges_of_unlike_sites_e": {"Zn1": 0.09, "Zn2": -0.3, "Zn3": -0.4}, "mean_basin_volumes_Å3": {"Mg": 6.0, "Ni": 14.2, "Zn": 16.4}}, "structure": {"cell": {"a": 8.366, "b": 2.852, "c": 7.18}, "sites": [["Mg", "2e", 0.25, 0, 0.4508], ["Ni", "2e", 0.25, 0, 0.8221], ["Zn", "2a", 0, 0, 0], ["Zn", "2f", 0.25, 0.5, 0.1106], ["Zn", "4j", 0.033, 0.5, 0.6833]], "relaxed_in": "r²SCAN", "starting_structure": "a calculated one from the Alexandria database"}, "ground_state": {"method": "r²SCAN", "program": "our DFT code", "energy_above_hull_meV_per_atom": 94, "magnetic_order": "none"}, "run_times": {"this_property": ["Our DFT code, r²SCAN single point with Bader charges (12 atoms, 520 k-points): 77 s on 4 vCPUs (Intel Xeon)."]}}